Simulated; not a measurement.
{"formula": "SrSnF6", "space_group": "Fm-3m", "property": "point defect", "of": {"defect": "La on Sr's site"}, "method": {"name": "r²SCAN supercell at one k-point, searched from several starting structures in PBEsol, corrected for its size, and set against HSE06's band edges", "program": "VASP 6.6.1, with our DFT code for the band edges and the permittivity, and pydefect 0.10.1 for the correction"}, "notes": ["Only the nearest neighbours are listed, so longer bonds may be left out.", "The remaining notes are on the crystal's structure and ground state.", "The gap of a halide in r²SCAN is typically 25 to 35% too narrow, by our tests."], "caution": "Some of these results are doubtful; see the notes after them.", "structure": {"cell": {"a": 8.756}, "sites": [["Sr", "4a", 0, 0, 0], ["Sn", "4b", 0.5, 0.5, 0.5], ["F", "24e", 0.275, 0, 0]], "relaxed_in": "r²SCAN", "starting_structure": "a calculated one, made by putting other elements into a structure from the Materials Project or the Crystallography Open Database and relaxing it with the learned potential PET-OMat"}, "values": {"stable_charges": null, "transition_levels": null, "formation_energy_with_fermi_level_at_valence_band_top_eV": null, "formation_energy_with_fermi_level_in_mid_gap_eV": null}, "ground_state": {"method": "r²SCAN", "program": "our DFT code", "energy_above_hull_meV_per_atom": 16, "magnetic_order": "none"}, "notes_on_the_results": {"notes": ["Charges from +1 to −3 were calculated, in a supercell of 48 atoms whose images lie 10.7 Å apart. There, at one mean-value k-point, away from Γ, VASP relaxed 16 defect structures with PBEsol, and then, with r²SCAN, the best at each charge that the defect held. A relaxation stops, often at its first step in the second functional, once it is predicted to gain under 4 meV more in the first or 8 meV in the second, and that gain is counted. One that runs out of steps may have up to 50 meV left. The size correction (after Kumagai and Oba) uses a static permittivity of 4.3.", "The band edges are HSE06's, by our DFT code, 8.1 eV apart. Aligned by the mean electrostatic potential, HSE06's valence-band top lies 1.13 eV below r²SCAN's, and its conduction-band bottom 0.24 eV above r²SCAN's, whose gap is 6.72 eV with the supercell's settings. These values leave out spin–orbit coupling, which hardly changes the ground state's gap. Unless it is said below, a deep level stays put while those edges move, so its depth changes by that edge's shift.", "The defect's levels aren't settled, since at a charge of −1, −2 and −3 the whole cell rearranged. Started from the same rearrangement, the perfect supercell gains nothing that matters in PBEsol, so the rearrangement is the defect's own, and reaches too far for this cell.", "The study goes on without counting those runs of the defect, so none of the numbers below is settled. That leaves no calculated state at a charge of −2, though one there may be stable. It may lie far lower, so any formation energy below may be far too high, and any charge beyond those that were calculated is a guess. As the Fermi level rises through the gap, the defect's charge goes from +1 to 0. (+1/0) lies 5.84 eV above the valence-band top and 2.25 eV below the conduction-band bottom: its electron traps itself on a single Sn (one with 6 F neighbours). That comes from the closed shell's own orbital, counted from the band edge, which avoids the self-interaction that spreads such a carrier. This level moves with that edge, so HSE06's shift is no part of its depth. In our tests an electron that spreads this far over its neighbours came out up to 1 eV deeper than in HSE06, where that charge often wasn't stable. A missing state could only deepen the donor level.", "At a charge of +1, it has 6 F at 2.35 Å, where Sr had 6 F at 2.41 Å. At a charge of 0 the defect has the trapped electron. 50% of its orbital is on one Sn, with 42% in all on five F nearby. The Sn's 6 bonds to F, of 1.97 to 2.03 Å, lengthen by between 0.07 and 0.34 Å.", "Formation energy, not settled: −0.54 eV with the Fermi level in mid-gap (−4.58 eV at the valence-band top and 1.26 eV at the conduction-band bottom), under the conditions of growth that favour the defect most, with chemical potentials, counted from the elements at 0 K, of −8.61 eV for La and −6.64 eV for Sr, in equilibrium with solid LaF₃ from the Materials Project, solid Sn₃F₈ from the Materials Project and solid LaSnF₇ from the Materials Project. Where the energy is below zero, the defect would form until it had moved the Fermi level.", "At a charge of 0 the defect can capture a hole from the valence-band top, which frees 5.84 eV. Its luminescence isn't settled, since its levels aren't, so these numbers are only for information. The atoms then move, by 3.4 amu^½ Å in mass-weighted distance, and give 2.16 eV to phonons, so the emission peaks at 3.69 eV. Of that relaxation, 0.52 eV is the correction for the cell's size, mostly for the ions' polarisation beyond it. The motion and its forces are only those within the cell. By the forces that set off that motion, the phonons' mean energy is 58 meV, and so the Huang–Rhys factor is 37. That makes the band 0.84 eV wide at half its height in the cold, and 0.93 eV at 300 K. The two states' parabolas cross 1.6 eV up, which is the classical barrier to capture without light. Any error in HSE06's gap passes into these energies.", "At a charge of −1, −2 and −3 at least one starting structure didn't settle, or rearranged the whole cell, and is left out. Where La has a partly filled d or f shell, its levels are less sure, since r²SCAN misplaces such a shell.", "These further numbers aren't settled. States at a charge of −1, −2 and −3 aren't counted, since the whole cell rearranged. If they are counted, then by r²SCAN's own states, at +1, 0, −1, −2 and −3, without the trapped one, (+1/−1) lies 1.33 eV below the conduction-band bottom, (−1/−3) lies 0.72 eV below the conduction-band bottom and the uncounted state at a charge of −2 misses being stable by 0.41 eV.", "The remaining notes are on the crystal's structure and ground state.", "The crystal lies 16 meV per atom above another structure of this formula, one from our own calculations in space group P4_2/m."], "on_the_method": {"known_error": "Twenty donors' levels were 0.15 eV from measured ones on average, but the seven deeper than 0.1 eV were 0.4 off and the worst 1.4; formation energies were 0.5 eV off for Schottky and Frenkel pairs, nearly all in halides, and a like calculation of neutral oxygen vacancies was 0.8 eV off."}}, "run_times": {"this_property": ["Our DFT code, HSE06 single point (8 atoms, 3×3×3 k-mesh): 7 s on 16 vCPUs (AMD EPYC).", "Our DFT code, r²SCAN single point with band energies (8 atoms, 5×5×5 k-mesh, bands at 4 k-points): 7 s on 4 vCPUs (AMD EPYC).", "Our DFT code, r²SCAN DFPT Γ-point phonons, permittivity and Born charges with their ground state (8 atoms, 4×4×4 k-mesh, further k-points of its own for the field's response): 36 s on 4 vCPUs (AMD EPYC).", "pydefect, finite-size charge corrections, 24 runs: 1 to 3 s each on 4 vCPUs (AMD EPYC), summing to 48 s.", "Its runs, timed or not, include those on the perfect crystal, and any on an element, but not those behind its hull of competing phases."]}}